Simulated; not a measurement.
{"series": "A free film of a compound in the phase polar orthorhombic (Pca2₁) with (001) faces, 3 layers of cations thick, at its crystal's own lattice, with 2 × (H2O taken up) on each face of the cell, with 1 × (H⁺ taken off on the polarisation's positive face and H⁺ added on its negative one) in the cell", "what_changes": "the compound", "about": "These values are gathered from the members' own records, and the series may have further members that aren't given here. A pair of members is compared in the methods that have both. The methods disagree on it if two put it in opposite orders, each by more than any stated margin, and it's otherwise too close to tell if one is within that margin. Signs are counted likewise. A percentage is null where the mean size is within the margin. Agreement between methods doesn't show that they're right.", "quantities": [{"quantity": "the mean surface energy of its two faces, against free H2O at 0 K, in J/m²", "methods_and_checks": ["Single points, in VASP unless another code is named, on r²SCAN+rVV10 structures that the learned potential PET-MAD searched, at 0 K with static nuclei. One-shot HSE06 is HSE06's energy and levels on r²SCAN+rVV10's orbitals, without self-consistency. It hasn't been checked against measurements. A search with twice the effort, from another seed, found a lower form, by over 0.02 J/m², in 3 of 34 films with an ending or moved ions that keep their phase. The largest gain was 0.09 J/m², or 8% of their mean surface energy. The records give the forms so found, but a film with no such start may have missed as much."], "members": [{"member": "HfO2", "note": "The bare film that its change counts from is only metastable, 0.84 J/m² over one that has left the phase, in r²SCAN+rVV10.", "r²SCAN+rVV10": -0.181, "r²SCAN": -0.223, "PBEsol": -0.289, "LDA": -0.621, "one-shot HSE06": -0.096, "HSE06": -0.101}, {"member": "ZrO2", "note": "The bare film that its change counts from is only metastable, 0.75 J/m² over one that has left the phase, in r²SCAN+rVV10.", "r²SCAN+rVV10": -0.193, "r²SCAN": -0.226, "PBEsol": -0.283, "LDA": -0.6, "one-shot HSE06": -0.101, "HSE06": -0.106}, {"member": "Hf0.5Zr0.5O2", "note": "The bare film that its change counts from is only metastable, 0.79 J/m² over one that has left the phase, in r²SCAN+rVV10.", "r²SCAN+rVV10": -0.187, "r²SCAN": -0.224, "PBEsol": -0.287, "LDA": -0.611, "one-shot HSE06": -0.099, "HSE06": -0.105}], "agreement": {"margin": 0.02, "all methods": {"on_each_member's_sign": {"agree": 3, "disagree": 0}, "on_each_pair's_order": {"agree": 0, "disagree": 0, "too_close_to_tell": 3}}, "r²SCAN against r²SCAN+rVV10": {"on_each_member's_sign": {"agree": 3, "disagree": 0}, "on_each_pair's_order": {"agree": 0, "disagree": 0, "too_close_to_tell": 3}, "mean_difference": -0.0373, "mean_absolute_difference_as_percent_of_the_mean_size": 20.0, "mean_absolute_difference_in_changes_between_members_as_percent_of_their_mean_size": null}, "PBEsol against r²SCAN+rVV10": {"on_each_member's_sign": {"agree": 3, "disagree": 0}, "on_each_pair's_order": {"agree": 0, "disagree": 0, "too_close_to_tell": 3}, "mean_difference": -0.0993, "mean_absolute_difference_as_percent_of_the_mean_size": 53.1, "mean_absolute_difference_in_changes_between_members_as_percent_of_their_mean_size": null}, "LDA against r²SCAN+rVV10": {"on_each_member's_sign": {"agree": 3, "disagree": 0}, "on_each_pair's_order": {"agree": 0, "disagree": 0, "too_close_to_tell": 3}, "mean_difference": -0.424, "mean_absolute_difference_as_percent_of_the_mean_size": 226.6, "mean_absolute_difference_in_changes_between_members_as_percent_of_their_mean_size": null}, "one-shot HSE06 against r²SCAN+rVV10": {"on_each_member's_sign": {"agree": 3, "disagree": 0}, "on_each_pair's_order": {"agree": 0, "disagree": 0, "too_close_to_tell": 3}, "mean_difference": 0.0883, "mean_absolute_difference_as_percent_of_the_mean_size": 47.2, "mean_absolute_difference_in_changes_between_members_as_percent_of_their_mean_size": null}, "HSE06 against r²SCAN+rVV10": {"on_each_member's_sign": {"agree": 3, "disagree": 0}, "on_each_pair's_order": {"agree": 0, "disagree": 0, "too_close_to_tell": 3}, "mean_difference": 0.083, "mean_absolute_difference_as_percent_of_the_mean_size": 44.4, "mean_absolute_difference_in_changes_between_members_as_percent_of_their_mean_size": null}}}, {"quantity": "the film's energy over the compound's usual crystal, against free H2O at 0 K, in meV per cation", "methods_and_checks": ["Single points, in VASP unless another code is named, on r²SCAN+rVV10 structures that the learned potential PET-MAD searched, at 0 K with static nuclei. One-shot HSE06 is HSE06's energy and levels on r²SCAN+rVV10's orbitals, without self-consistency. It hasn't been checked against measurements. A search with twice the effort, from another seed, found a lower form, by over 0.02 J/m², in 3 of 34 films with an ending or moved ions that keep their phase. The largest gain was 0.09 J/m², or 8% of their mean surface energy. The records give the forms so found, but a film with no such start may have missed as much."], "members": [{"member": "HfO2", "note": "The bare film that its change counts from is only metastable, 0.84 J/m² over one that has left the phase, in r²SCAN+rVV10.", "r²SCAN+rVV10": -54.1, "r²SCAN": -59.7, "PBEsol": -97.5, "LDA": -289.8, "one-shot HSE06": 19.7, "HSE06": 17.3}, {"member": "ZrO2", "note": "The bare film that its change counts from is only metastable, 0.75 J/m² over one that has left the phase, in r²SCAN+rVV10.", "r²SCAN+rVV10": -72.4, "r²SCAN": -75.8, "PBEsol": -104.8, "LDA": -293.0, "one-shot HSE06": 6.3, "HSE06": 3.9}, {"member": "Hf0.5Zr0.5O2", "note": "The bare film that its change counts from is only metastable, 0.79 J/m² over one that has left the phase, in r²SCAN+rVV10.", "r²SCAN+rVV10": -63.6, "r²SCAN": -68.2, "PBEsol": -101.9, "LDA": -292.4, "one-shot HSE06": 12.2, "HSE06": 9.6}], "agreement": {"margin": 3.0, "all methods": {"on_each_member's_sign": {"agree": 0, "disagree": 3}, "on_each_pair's_order": {"agree": 1, "disagree": 0, "too_close_to_tell": 2}}, "r²SCAN against r²SCAN+rVV10": {"on_each_member's_sign": {"agree": 3, "disagree": 0}, "on_each_pair's_order": {"agree": 3, "disagree": 0}, "mean_difference": -4.53, "mean_absolute_difference_as_percent_of_the_mean_size": 7.2, "mean_absolute_difference_in_changes_between_members_as_percent_of_their_mean_size": 12.0}, "PBEsol against r²SCAN+rVV10": {"on_each_member's_sign": {"agree": 3, "disagree": 0}, "on_each_pair's_order": {"agree": 2, "disagree": 0, "too_close_to_tell": 1}, "mean_difference": -38.0, "mean_absolute_difference_as_percent_of_the_mean_size": 60.0, "mean_absolute_difference_in_changes_between_members_as_percent_of_their_mean_size": 60.1}, "LDA against r²SCAN+rVV10": {"on_each_member's_sign": {"agree": 3, "disagree": 0}, "on_each_pair's_order": {"agree": 1, "disagree": 0, "too_close_to_tell": 2}, "mean_difference": -228.0, "mean_absolute_difference_as_percent_of_the_mean_size": 360.4, "mean_absolute_difference_in_changes_between_members_as_percent_of_their_mean_size": 82.5}, "one-shot HSE06 against r²SCAN+rVV10": {"on_each_member's_sign": {"agree": 0, "disagree": 3}, "on_each_pair's_order": {"agree": 3, "disagree": 0}, "mean_difference": 76.1, "mean_absolute_difference_as_percent_of_the_mean_size": 120.1, "mean_absolute_difference_in_changes_between_members_as_percent_of_their_mean_size": 26.8}, "HSE06 against r²SCAN+rVV10": {"on_each_member's_sign": {"agree": 0, "disagree": 3}, "on_each_pair's_order": {"agree": 3, "disagree": 0}, "mean_difference": 73.6, "mean_absolute_difference_as_percent_of_the_mean_size": 116.2, "mean_absolute_difference_in_changes_between_members_as_percent_of_their_mean_size": 26.8}}}, {"quantity": "the film's gap, in eV", "methods_and_checks": ["Single points, in VASP unless another code is named, on r²SCAN+rVV10 structures that the learned potential PET-MAD searched, at 0 K with static nuclei. One-shot HSE06 is HSE06's energy and levels on r²SCAN+rVV10's orbitals, without self-consistency. The crystals' ionisation energies in HSE06, one-shot or self-consistent, against 9 from photoemission on oxides and GaN: 7% off on average (our mark is 10%), and 3 are too large in size; the changes between them are 71% off (mark 50%), and 24 of 27 go the right way. This missed our marks. A search with twice the effort, from another seed, found a lower form, by over 0.02 J/m², in 3 of 34 films with an ending or moved ions that keep their phase. The largest gain was 0.09 J/m², or 8% of their mean surface energy. The records give the forms so found, but a film with no such start may have missed as much. With hydrogen on the faces, the levels depend on which of several nearly tied arrangements is lowest. In 33 of our first 94 watered films with several forms, those within 0.1 eV of each other differed by over 0.5 eV in the vacuum's step, and by up to 1.9 eV, or 30% of an ionisation energy. One-shot gaps are wider than self-consistent ones by 10% in TiO2, 32% in CeO2, and within 5% of them in our other compounds that had both."], "members": [{"member": "HfO2", "note": "The bare film that its change counts from is only metastable, 0.84 J/m² over one that has left the phase, in r²SCAN+rVV10.", "r²SCAN+rVV10": 4.92, "one-shot HSE06": 5.68, "HSE06": 5.59}, {"member": "ZrO2", "note": "The bare film that its change counts from is only metastable, 0.75 J/m² over one that has left the phase, in r²SCAN+rVV10.", "r²SCAN+rVV10": 4.43, "one-shot HSE06": 5.68, "HSE06": 5.58}, {"member": "Hf0.5Zr0.5O2", "note": "The bare film that its change counts from is only metastable, 0.79 J/m² over one that has left the phase, in r²SCAN+rVV10.", "r²SCAN+rVV10": 4.63, "one-shot HSE06": 5.89, "HSE06": 5.65}], "agreement": {"margin": 0.05, "all methods": {"on_each_member's_sign": {"agree": 3, "disagree": 0}, "on_each_pair's_order": {"agree": 1, "disagree": 1, "too_close_to_tell": 1}}, "one-shot HSE06 against r²SCAN+rVV10": {"on_each_member's_sign": {"agree": 3, "disagree": 0}, "on_each_pair's_order": {"agree": 1, "disagree": 1, "too_close_to_tell": 1}, "mean_difference": 1.09, "mean_absolute_difference_as_percent_of_the_mean_size": 23.4, "mean_absolute_difference_in_changes_between_members_as_percent_of_their_mean_size": 102.0}, "HSE06 against r²SCAN+rVV10": {"on_each_member's_sign": {"agree": 3, "disagree": 0}, "on_each_pair's_order": {"agree": 1, "disagree": 1, "too_close_to_tell": 1}, "mean_difference": 0.947, "mean_absolute_difference_as_percent_of_the_mean_size": 20.3, "mean_absolute_difference_in_changes_between_members_as_percent_of_their_mean_size": 98.0}}}, {"quantity": "the crystal's ionisation energy through the film's faces, as their mean, in eV", "methods_and_checks": ["Single points, in VASP unless another code is named, on r²SCAN+rVV10 structures that the learned potential PET-MAD searched, at 0 K with static nuclei. One-shot HSE06 is HSE06's energy and levels on r²SCAN+rVV10's orbitals, without self-consistency. The crystals' ionisation energies in HSE06, one-shot or self-consistent, against 9 from photoemission on oxides and GaN: 7% off on average (our mark is 10%), and 3 are too large in size; the changes between them are 71% off (mark 50%), and 24 of 27 go the right way. This missed our marks. A search with twice the effort, from another seed, found a lower form, by over 0.02 J/m², in 3 of 34 films with an ending or moved ions that keep their phase. The largest gain was 0.09 J/m², or 8% of their mean surface energy. The records give the forms so found, but a film with no such start may have missed as much. With hydrogen on the faces, the levels depend on which of several nearly tied arrangements is lowest. In 33 of our first 94 watered films with several forms, those within 0.1 eV of each other differed by over 0.5 eV in the vacuum's step, and by up to 1.9 eV, or 30% of an ionisation energy. One-shot gaps are wider than self-consistent ones by 10% in TiO2, 32% in CeO2, and within 5% of them in our other compounds that had both."], "members": [{"member": "HfO2", "note": "The bare film that its change counts from is only metastable, 0.84 J/m² over one that has left the phase, in r²SCAN+rVV10.", "r²SCAN+rVV10": 5.89, "one-shot HSE06": 6.65, "HSE06": 6.62}, {"member": "ZrO2", "note": "The bare film that its change counts from is only metastable, 0.75 J/m² over one that has left the phase, in r²SCAN+rVV10.", "r²SCAN+rVV10": 5.98, "one-shot HSE06": 6.73, "HSE06": 6.72}, {"member": "Hf0.5Zr0.5O2", "note": "The bare film that its change counts from is only metastable, 0.79 J/m² over one that has left the phase, in r²SCAN+rVV10.", "r²SCAN+rVV10": 5.92, "one-shot HSE06": 6.67, "HSE06": 6.64}], "agreement": {"margin": 0.05, "all methods": {"on_each_member's_sign": {"agree": 3, "disagree": 0}, "on_each_pair's_order": {"agree": 2, "disagree": 0, "too_close_to_tell": 1}}, "one-shot HSE06 against r²SCAN+rVV10": {"on_each_member's_sign": {"agree": 3, "disagree": 0}, "on_each_pair's_order": {"agree": 2, "disagree": 0, "too_close_to_tell": 1}, "mean_difference": 0.753, "mean_absolute_difference_as_percent_of_the_mean_size": 12.7, "mean_absolute_difference_in_changes_between_members_as_percent_of_their_mean_size": 11.1}, "HSE06 against r²SCAN+rVV10": {"on_each_member's_sign": {"agree": 3, "disagree": 0}, "on_each_pair's_order": {"agree": 2, "disagree": 0, "too_close_to_tell": 1}, "mean_difference": 0.73, "mean_absolute_difference_as_percent_of_the_mean_size": 12.3, "mean_absolute_difference_in_changes_between_members_as_percent_of_their_mean_size": 22.2}}}, {"quantity": "the energy of the change from the bare film, against free H2O at 0 K, in eV for the whole cell", "methods_and_checks": ["Single points, in VASP unless another code is named, on r²SCAN+rVV10 structures that the learned potential PET-MAD searched, at 0 K with static nuclei. One-shot HSE06 is HSE06's energy and levels on r²SCAN+rVV10's orbitals, without self-consistency. It hasn't been checked against measurements. A search with twice the effort, from another seed, found a lower form, by over 0.02 J/m², in 3 of 34 films with an ending or moved ions that keep their phase. The largest gain was 0.09 J/m², or 8% of their mean surface energy. The records give the forms so found, but a film with no such start may have missed as much."], "members": [{"member": "HfO2", "note": "The bare film that its change counts from is only metastable, 0.84 J/m² over one that has left the phase, in r²SCAN+rVV10.", "r²SCAN+rVV10": -9.403, "r²SCAN": -8.701, "PBEsol": -8.487, "LDA": -10.373, "one-shot HSE06": -7.758, "HSE06": -7.753}, {"member": "ZrO2", "note": "The bare film that its change counts from is only metastable, 0.75 J/m² over one that has left the phase, in r²SCAN+rVV10.", "r²SCAN+rVV10": -8.723, "r²SCAN": -8.052, "PBEsol": -7.846, "LDA": -9.718, "one-shot HSE06": -7.219, "HSE06": -7.235}, {"member": "Hf0.5Zr0.5O2", "note": "The bare film that its change counts from is only metastable, 0.79 J/m² over one that has left the phase, in r²SCAN+rVV10.", "r²SCAN+rVV10": -9.019, "r²SCAN": -8.331, "PBEsol": -8.135, "LDA": -10.02, "one-shot HSE06": -7.453, "HSE06": -7.46}], "agreement": {"margin": 0.03, "all methods": {"on_each_member's_sign": {"agree": 3, "disagree": 0}, "on_each_pair's_order": {"agree": 3, "disagree": 0}}, "r²SCAN against r²SCAN+rVV10": {"on_each_member's_sign": {"agree": 3, "disagree": 0}, "on_each_pair's_order": {"agree": 3, "disagree": 0}, "mean_difference": 0.687, "mean_absolute_difference_as_percent_of_the_mean_size": 7.6, "mean_absolute_difference_in_changes_between_members_as_percent_of_their_mean_size": 4.6}, "PBEsol against r²SCAN+rVV10": {"on_each_member's_sign": {"agree": 3, "disagree": 0}, "on_each_pair's_order": {"agree": 3, "disagree": 0}, "mean_difference": 0.892, "mean_absolute_difference_as_percent_of_the_mean_size": 9.9, "mean_absolute_difference_in_changes_between_members_as_percent_of_their_mean_size": 5.7}, "LDA against r²SCAN+rVV10": {"on_each_member's_sign": {"agree": 3, "disagree": 0}, "on_each_pair's_order": {"agree": 3, "disagree": 0}, "mean_difference": -0.989, "mean_absolute_difference_as_percent_of_the_mean_size": 10.9, "mean_absolute_difference_in_changes_between_members_as_percent_of_their_mean_size": 4.6}, "one-shot HSE06 against r²SCAN+rVV10": {"on_each_member's_sign": {"agree": 3, "disagree": 0}, "on_each_pair's_order": {"agree": 3, "disagree": 0}, "mean_difference": 1.57, "mean_absolute_difference_as_percent_of_the_mean_size": 17.4, "mean_absolute_difference_in_changes_between_members_as_percent_of_their_mean_size": 20.7}, "HSE06 against r²SCAN+rVV10": {"on_each_member's_sign": {"agree": 3, "disagree": 0}, "on_each_pair's_order": {"agree": 3, "disagree": 0}, "mean_difference": 1.57, "mean_absolute_difference_as_percent_of_the_mean_size": 17.3, "mean_absolute_difference_in_changes_between_members_as_percent_of_their_mean_size": 23.8}}}, {"quantity": "the mean surface stress, in N/m", "methods_and_checks": ["Single points, in VASP unless another code is named, on r²SCAN+rVV10 structures that the learned potential PET-MAD searched, at 0 K with static nuclei. One-shot HSE06 is HSE06's energy and levels on r²SCAN+rVV10's orbitals, without self-consistency. It hasn't been checked against measurements. A search with twice the effort, from another seed, found a lower form, by over 0.02 J/m², in 3 of 34 films with an ending or moved ions that keep their phase. The largest gain was 0.09 J/m², or 8% of their mean surface energy. The records give the forms so found, but a film with no such start may have missed as much."], "members": [{"member": "HfO2", "note": "The bare film that its change counts from is only metastable, 0.84 J/m² over one that has left the phase, in r²SCAN+rVV10.", "r²SCAN+rVV10": -0.79}, {"member": "ZrO2", "note": "The bare film that its change counts from is only metastable, 0.75 J/m² over one that has left the phase, in r²SCAN+rVV10.", "r²SCAN+rVV10": -0.54}, {"member": "Hf0.5Zr0.5O2", "note": "The bare film that its change counts from is only metastable, 0.79 J/m² over one that has left the phase, in r²SCAN+rVV10.", "r²SCAN+rVV10": -0.69}]}, {"quantity": "the vacuum's level beside the polarisation's negative face, over that beside its positive one, in eV", "methods_and_checks": ["Single points, in VASP unless another code is named, on r²SCAN+rVV10 structures that the learned potential PET-MAD searched, at 0 K with static nuclei. One-shot HSE06 is HSE06's energy and levels on r²SCAN+rVV10's orbitals, without self-consistency. It hasn't been checked against measurements. A search with twice the effort, from another seed, found a lower form, by over 0.02 J/m², in 3 of 34 films with an ending or moved ions that keep their phase. The largest gain was 0.09 J/m², or 8% of their mean surface energy. The records give the forms so found, but a film with no such start may have missed as much. With hydrogen on the faces, the levels depend on which of several nearly tied arrangements is lowest. In 33 of our first 94 watered films with several forms, those within 0.1 eV of each other differed by over 0.5 eV in the vacuum's step, and by up to 1.9 eV, or 30% of an ionisation energy."], "members": [{"member": "HfO2", "note": "The bare film that its change counts from is only metastable, 0.84 J/m² over one that has left the phase, in r²SCAN+rVV10.", "r²SCAN+rVV10": -0.48, "r²SCAN": -0.48, "PBEsol": -0.46, "LDA": -0.46}, {"member": "ZrO2", "note": "The bare film that its change counts from is only metastable, 0.75 J/m² over one that has left the phase, in r²SCAN+rVV10.", "r²SCAN+rVV10": -0.32, "r²SCAN": -0.32, "PBEsol": -0.3, "LDA": -0.31}, {"member": "Hf0.5Zr0.5O2", "note": "The bare film that its change counts from is only metastable, 0.79 J/m² over one that has left the phase, in r²SCAN+rVV10.", "r²SCAN+rVV10": -0.46, "r²SCAN": -0.45, "PBEsol": -0.43, "LDA": -0.44}], "agreement": {"margin": 0.05, "all methods": {"on_each_member's_sign": {"agree": 3, "disagree": 0}, "on_each_pair's_order": {"agree": 2, "disagree": 0, "too_close_to_tell": 1}}, "r²SCAN against r²SCAN+rVV10": {"on_each_member's_sign": {"agree": 3, "disagree": 0}, "on_each_pair's_order": {"agree": 2, "disagree": 0, "too_close_to_tell": 1}, "mean_difference": 0.00333, "mean_absolute_difference_as_percent_of_the_mean_size": 0.8, "mean_absolute_difference_in_changes_between_members_as_percent_of_their_mean_size": 6.3}, "PBEsol against r²SCAN+rVV10": {"on_each_member's_sign": {"agree": 3, "disagree": 0}, "on_each_pair's_order": {"agree": 2, "disagree": 0, "too_close_to_tell": 1}, "mean_difference": 0.0233, "mean_absolute_difference_as_percent_of_the_mean_size": 5.6, "mean_absolute_difference_in_changes_between_members_as_percent_of_their_mean_size": 6.3}, "LDA against r²SCAN+rVV10": {"on_each_member's_sign": {"agree": 3, "disagree": 0}, "on_each_pair's_order": {"agree": 2, "disagree": 0, "too_close_to_tell": 1}, "mean_difference": 0.0167, "mean_absolute_difference_as_percent_of_the_mean_size": 4.0, "mean_absolute_difference_in_changes_between_members_as_percent_of_their_mean_size": 6.3}}}, {"quantity": "the polar shift in the film's middle, as a percentage of the crystal's", "methods_and_checks": ["Single points, in VASP unless another code is named, on r²SCAN+rVV10 structures that the learned potential PET-MAD searched, at 0 K with static nuclei. One-shot HSE06 is HSE06's energy and levels on r²SCAN+rVV10's orbitals, without self-consistency. It hasn't been checked against measurements. A search with twice the effort, from another seed, found a lower form, by over 0.02 J/m², in 3 of 34 films with an ending or moved ions that keep their phase. The largest gain was 0.09 J/m², or 8% of their mean surface energy. The records give the forms so found, but a film with no such start may have missed as much. With hydrogen on the faces, the levels depend on which of several nearly tied arrangements is lowest. In 33 of our first 94 watered films with several forms, those within 0.1 eV of each other differed by over 0.5 eV in the vacuum's step, and by up to 1.9 eV, or 30% of an ionisation energy."], "members": [{"member": "HfO2", "note": "The bare film that its change counts from is only metastable, 0.84 J/m² over one that has left the phase, in r²SCAN+rVV10.", "r²SCAN+rVV10": 104.0}, {"member": "ZrO2", "note": "The bare film that its change counts from is only metastable, 0.75 J/m² over one that has left the phase, in r²SCAN+rVV10.", "r²SCAN+rVV10": 104.0}, {"member": "Hf0.5Zr0.5O2", "note": "The bare film that its change counts from is only metastable, 0.79 J/m² over one that has left the phase, in r²SCAN+rVV10.", "r²SCAN+rVV10": 104.0}]}]}